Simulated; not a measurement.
{"formula": "Ag2MgSiS4", "space_group": "I-42m", "property": "large polarons", "method": {"name": "r²SCAN, by Fröhlich's model and Feynman's solution of it, from the band masses, the Born charges and the vibrations at Γ", "program": "dft", "known_error": "In our tests on six simple semiconductors and halides, the electrons' coupling lay within 20% of the value that follows from measurements in five (listed by Devreese, arXiv:cond-mat/0004497) and was half of it in CuCl (whose measured phonon we took from memory), and holes, edges of d or f bands and compounds of Pb, Bi or Po weren't tested."}, "notes": ["Masses are in electron masses, at the polar phonons' energy from each band edge, and α is the Fröhlich coupling. The model leaves out short-range forces, which can trap a carrier whatever its α.", "Here k is in the reciprocal vectors of the cell that is given.", "The remaining notes are on the crystal's structure and ground state.", "r²SCAN puts Cu's and Ag's filled d levels too high, so such a compound's gap is typically 0.6 to 1.1 eV too narrow, and can close."], "values": {"electron_frohlich_coupling": 0.553, "electron_polaron_binding_meV": 24, "electron_polaron_mass_m_e": 0.28, "hole_frohlich_coupling": 1.3, "hole_polaron_binding_meV": 57, "hole_polaron_mass_m_e": 1.8, "mean_longitudinal_polar_phonon_meV": 43}, "structure": {"cell": {"a": 5.467, "c": 11.603}, "sites": [["Ag", "4d", 0, 0.5, 0.25], ["Mg", "2a", 0, 0, 0], ["Si", "2b", 0, 0, 0.5], ["S", "8i", 0.2238, 0.2238, 0.3916]], "relaxed_in": "r²SCAN", "starting_structure": "a calculated one, made by putting other elements into a structure from the Materials Project or the Crystallography Open Database and relaxing it with the learned potential PET-OMat"}, "ground_state": {"method": "r²SCAN", "program": "dft", "energy_above_hull_meV_per_atom": 29, "magnetic_order": "none"}, "notes_on_the_results": {"notes": ["ε∞ is 5.28 and ε₀ is 7.70, and 1/ε∞ − 1/ε₀, as a mean over directions, is 0.0598. The longitudinal polar modes that screen most lie between 24 and 66 meV.", "Electrons, at Γ: the conductivity mass is 0.26, and α uses ⟨√m⟩² = 0.26. Summed over the polar modes, α is 0.55, and with a mean phonon of 43 meV the length √(ħ/2mω) is 18.6 Å. The polaron is bound by 23.9 meV, and its mass is 0.28.", "Holes, at the zone-boundary point k = (0.5, 0.5, 0): the conductivity mass is 1.3, and α uses ⟨√m⟩² = 1.5. Summed over the polar modes, α is 1.30, and with a mean phonon of 43 meV the length √(ħ/2mω) is 7.6 Å. The polaron is bound by 56.9 meV, and its mass is 1.8. With the band's anisotropy, the coupling is taken to add to the polaron's mass as α = 1.73 would in a round band. By direction and band, the masses run from about 0.79 to 8.5 or more, so one mass stands for them only roughly. Another valley at Γ, 0.09 eV further from the gap, is left out."]}, "run_times": {"this_property": ["r²SCAN DFPT Γ-point phonons, permittivity and Born charges with their ground state (8 atoms, 75 k-points, further k-points of its own for the field's response): 46 s on 4 vCPUs (Intel Xeon 6975P-C).", "r²SCAN single point with band energies, 5 runs (8 atoms, 75 k-points): from 7 s (bands at 4 k-points) to 12 s (bands at 49 k-points) on 4 vCPUs (AMD EPYC), summing to 47 s.", "Together these used 6.2 vCPU-minutes."]}}